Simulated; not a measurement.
{"formula": "MgSnN2", "space_group": "Pna2_1", "property": "point defect", "of": {"defect": "N vacancy", "site": ["N", "4a", 0.0852, 0.1276, 0.3843]}, "method": {"name": "HSE06 supercell at one k-point, with the atoms held where r²SCAN left them after a search in PBEsol, and corrected for its size", "program": "VASP 6.6.1, with our DFT code for the band gap and the permittivities, and pydefect 0.10.1 for the correction", "known_error": "Seven anion vacancies' levels were 0.5 eV from measured ones on average."}, "notes": ["The remaining notes are on the crystal's structure and ground state.", "The gap in r²SCAN is typically 20 to 30% too narrow, by our tests."], "caution": "Some of these results are doubtful; see the notes after them.", "values": {"host_band_gap_eV": 2.27, "stable_charges": [3, 2, 1, 0], "transition_levels": [{"charges": "+3/+2", "above_valence_band_eV": 0.04, "below_conduction_band_eV": 2.23}, {"charges": "+2/+1", "above_valence_band_eV": 0.12, "below_conduction_band_eV": 2.15}, {"charges": "+1/0", "above_valence_band_eV": 2.24, "below_conduction_band_eV": 0.03, "kind": "shallow donor"}]}, "structure": {"cell": {"a": 5.913, "b": 6.878, "c": 5.477}, "sites": [["Mg", "4a", 0.0831, 0.1246, 0], ["Sn", "4a", 0.0834, 0.6257, 0.0029], ["N", "4a", 0.0788, 0.6221, 0.382], ["N", "4a", 0.0852, 0.1276, 0.3843]], "relaxed_in": "r²SCAN", "starting_structure": "a calculated one from the Materials Project"}, "ground_state": {"method": "r²SCAN", "program": "our DFT code", "energy_above_hull_meV_per_atom": 0, "magnetic_order": "none"}, "notes_on_the_results": {"notes": ["Charges from +3 to −1 were calculated, in a supercell of 64 atoms whose images lie 10.6 Å apart. There, at one mean-value k-point, away from Γ, VASP relaxed 14 defect structures with PBEsol, and then, with r²SCAN, the best at each charge that the defect held. A relaxation stops, often at its first step in the second functional, once it is predicted to gain under 4 meV more in the first or 8 meV in the second, and that gain is counted. One that runs out of steps may have up to 50 meV left. The size correction (after Kumagai and Oba) uses a static permittivity of 8.8 to 10.4 by axis. Of two sites it is on the one that is lowest at a charge of +3, by 0.10 eV in PBEsol. Its other charges were started only there, and on another site its levels may differ.", "VASP then ran HSE06 on five of the defect's structures and on the perfect cell, with the atoms held. Those are the states that were stable in r²SCAN or might become so, and the hybrid hasn't tested any other charge. The valence-band top is the perfect cell's highest level, moved by r²SCAN's step from its k-point to the true top, and the gap of 2.3 eV is HSE06's by our DFT code. These values leave out spin–orbit coupling, which hardly changes the ground state's gap.", "As the Fermi level rises through the gap, the defect's charge goes from +3 to +2, then +1, then 0. (+3/+2) lies 0.04 eV above the valence-band top and 2.23 eV below the conduction-band bottom. (+2/+1) lies 0.12 eV above the valence-band top and 2.15 eV below the conduction-band bottom. (+1/0) is shallow: no deeper state of its electron was found, and a hydrogen-like model with a calculated band mass of 0.19 free-electron masses binds it by roughly 0.029 eV. No negative state was found to be stable in the gap (though the crossing (+1/−1) lies only 0.20 eV inside the conduction band).", "Counting from the valence-band top, the study from r²SCAN's energies, in the same gap, has (+2/+1) at 0.20 eV; (+1/0) at 2.19 eV.", "At a charge of +3, its 2 nearest Sn (at first 2.07 Å away) move about 0.35 Å outwards, and its 2 nearest Mg (at first 2.10 Å away) move about 0.4 Å outwards. At a charge of +2, with one unpaired electron and 80% of the atoms' spin on two Sn and six N, its 2 nearest Sn (at first 2.07 Å away) move about 0.1 Å outwards, and its 2 nearest Mg (at first 2.10 Å away) move about 0.35 Å outwards. At a charge of +1, its 2 nearest Sn (at first 2.07 Å away) move about 0.1 Å inwards, and its 2 nearest Mg (at first 2.10 Å away) move about 0.3 Å outwards.", "That near the valence-band top, and at so high a charge, (+3/+2) and (+2/+1) may not lie in the gap at all, given the error of the correction for the cell's size. No search was made for a distortion that traps its electron on the host's atoms, and one so light is taken to stay free.", "A shallow level's depth isn't the hybrid's own, since the model takes its mass and permittivity from the study in r²SCAN. The charge +2 is stable by only 0.04 eV, which is within this method's error, so it may not be stable at all."]}, "run_times": {"this_property": ["Our DFT code, r²SCAN single point (16 atoms, 48 k-points): 25 s on 4 vCPUs (AMD EPYC 7R43).", "Our DFT code, HSE06 single point (16 atoms, 54 k-points): 64 s on 16 vCPUs (Intel Xeon).", "Our DFT code, r²SCAN single point with band energies (16 atoms, 108 k-points, bands at 4 k-points): 27 s on 4 vCPUs (Intel Xeon Platinum 8488C).", "Our DFT code, r²SCAN DFPT Γ-point phonons, permittivity and Born charges with their ground state (16 atoms, 72 k-points, 294-point k-mesh for the density and further k-points of its own for the field's response): 64 s on 16 vCPUs (AMD EPYC).", "pydefect, finite-size charge corrections, 19 runs: 1 to 3 s each on 4 vCPUs (AMD EPYC), summing to 43 s.", "Its runs, timed or not, include those on the perfect crystal, and the semilocal search for the defect's structures."]}}